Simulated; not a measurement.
{"formula": "Cs2OsCl5F", "space_group": "I4mm", "property": "relaxed structure and formation energy", "method": {"name": "r²SCAN+rVV10", "program": "dft"}, "notes": ["A learned potential took the relaxation's first steps, and DFT finished it. No distortion of lower symmetry was looked for, except any that an order of spins or orbitals brings, so the crystal may be unstable against one.", "The values with spin–orbit coupling rest on a further run, with no atom moved and the spins started along c. All the others leave it out.", "The hull is built from a list of measured and predicted phases of these elements, in the same method. Most of those were relaxed by a learned potential and then loosely by DFT, which in a few left the potential's cell as it was.", "In our tests the cohesive energies of 22 transition metals missed by 0.4 eV per atom on average, and a compound carries its elements' errors in proportion.", "A label such as Cl1 counts that element's sites, in the structure's order.", "The formation energy is relative to bcc Cs, hcp Os, Cl₂ molecules and F₂ molecules.", "Our list of phases has no other structure of this formula, so none was compared.", "Its gap is called direct or indirect in the zone of the magnetic cell, which is twice as large as the crystal's primitive cell and folds its bands.", "Without a U, the gap in r²SCAN+rVV10 of a compound with moments on an open d shell can be several times too narrow.", "With spin–orbit coupling a gap in r²SCAN+rVV10 is usually too narrow, so it needn't be nearer the real one than the gap without.", "The magnetic orders were compared without spin–orbit coupling, which is strong on Os, and can change which is lowest.", "r²SCAN+rVV10 can choose the wrong magnetic order, or give one to a crystal that really has none."], "caution": "Some of these results are doubtful; see the notes after them.", "structure": {"cell": {"a": 7.171, "c": 9.9}, "sites": [["Cs", "4b", 0, 0.5, 0], ["Os", "2a", 0, 0, 0.2459], ["Cl", "2a", 0, 0, 0.0132], ["Cl", "8c", 0.2325, 0.2325, 0.2509], ["F", "2a", 0, 0, 0.4396]], "relaxed_in": "r²SCAN+rVV10", "before_relaxation": {"source": "a calculated one from the Alexandria database", "space_group": "I4mm", "cell": {"a": 7.501, "c": 10.176}, "sites": [["Cs", "4b", 0, 0.5, 0], ["Os", "2a", 0, 0, 0.246], ["Cl", "2a", 0, 0, 0.0187], ["Cl", "8c", 0.2235, 0.2235, 0.2508], ["F", "2a", 0, 0, 0.4378]]}}, "values": {"formation_energy_eV_per_atom": -1.72, "energy_above_hull_meV_per_atom": 5, "cohesive_energy_eV_per_atom": 3.68, "band_gap_eV": 0.62, "gap_is_direct": false, "least_direct_gap_eV": 0.63, "density_g_per_cm3": 4.25, "volume_Å3_per_atom": 28.28, "magnetic_order": "antiferromagnetic", "kind_of_order_is_decided_in_this_method": true, "net_moment_μB_per_formula_unit": 0.0, "formation_energy_with_spin_orbit_eV_per_atom": -1.72, "band_gap_with_spin_orbit_eV": 0.37, "dimensions_of_bonding": 3, "is_polar": true, "nearest_neighbours_Å": {"Os–F": 1.92, "Os–Cl": 2.3, "Cs–Cl": 3.54}, "neighbours": {"Cs": "10 Cl (4 at 3.54, 4 at 3.55 and 2 at 3.59 Å) and 2 F at 3.64 Å [CsCl₁₀F₂ cuboctahedron]", "Os": "1 F at 1.92 Å and 5 Cl (1 at 2.30 and 4 at 2.36 Å) [OsFCl₅ octahedron]", "Cl1": "1 Os at 2.30 Å and 4 Cs at 3.59 Å", "Cl2": "1 Os at 2.36 Å and 4 Cs (2 at 3.54 and 2 at 3.55 Å)", "F": "1 Os at 1.92 Å and 4 Cs at 3.64 Å"}, "lowest_mixture_of_other_formulas": [{"formula": "Cs2OsCl6", "space_group": "I4/mmm", "share_of_atoms": 0.833, "formation_energy_eV_per_atom": -1.555, "structure_is_by_analogy": true}, {"formula": "Cs2OsF6", "space_group": "P-3m1", "share_of_atoms": 0.167, "formation_energy_eV_per_atom": -2.573, "structure_is_by_analogy": true}], "energy_above_that_mixture_meV_per_atom": 5}, "notes_on_the_results": {"notes": ["By the formula's charges, its Os has four 5d electrons, and in an octahedron spin–orbit coupling usually leaves such an ion with no moment (J = 0). So the real crystal may well have no moments on Os, and no order of them. In our tests K₂OsBr₆ and Ba₂YIrO₆ kept their moments even with the coupling, though both are really non-magnetic (Warzanowski et al., doi:10.1103/PhysRevB.108.125120, 2023; and Hammerath et al., arXiv:1707.06027, 2017)."], "on_the_method": {"known_error": "On compounds with a large volume per atom in our tests, it missed measured formation enthalpies by 0.06 eV per atom and volumes by 1.7% on average. Its competing phases and elements may have used any of our builds. Put on one zero, their energies agreed within 0.13 meV per atom in nine of ten, but about one magnetic run in fifty ended in another state."}}, "run_times": {"relaxation_and_ground_state": ["The learned potential PET-MAD, first guess at the structure, which DFT may not use (9 atoms): 15 s on 4 vCPUs (AMD EPYC).", "r²SCAN+rVV10 single point, 7 runs: from 8 s (9 atoms, 75 k-points, light settings) to 40 s (9 atoms, 6×6×6 k-mesh, spin-polarised) on 4 vCPUs, summing to 2.4 min.", "r²SCAN+rVV10 single point, 3 runs (18 atoms, spin-polarised): from 12 s (32 k-points, light settings) to 20 s (72 k-points) on 16 vCPUs (Intel Xeon), summing to 47 s.", "r²SCAN+rVV10 relaxation (9 atoms, 75 k-points, spin-polarised, 5 steps): 13 s on 16 vCPUs (Intel Xeon).", "r²SCAN+rVV10 single point with band energies, 3 runs (18 atoms, spin-polarised): from 25 s (72 k-points, bands at 28 k-points) to 56 s (72 k-points, bands at 46 k-points) on 16 vCPUs, summing to 1.8 min.", "r²SCAN+rVV10+SOC single point with band energies, 2 runs (18 atoms, 36 k-points): 48 s (with a search for the band edges over many further k-points) and 62 s (bands at 11 k-points) on 16 vCPUs (Intel Xeon).", "Together these used 84 vCPU-minutes."]}}